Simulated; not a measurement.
{"material": "amorphous Ta₀.₈Y₀.₂O₂.₃ on Si", "family": "amorphous insulators on silicon, germanium and other cubic channels", "design": {"channel": "Si", "host": "Ta", "guest": "Y", "share": 0.2, "nitrogen": 0}, "what": "one cell of amorphous Ta₀.₈Y₀.₂O₂.₃", "formula": "Ta24Y6O69", "method": "Quenched from the melt with the learned potential PET-MAD, which also gave the vibrations, and relaxed with its cell in r²SCAN (our DFT code). The gap with vibrations is from one snapshot, so its difference from the gap at rest is noisy. A gap is at Γ. It passes over one filled level for every 20 anions, and up to as many empty ones that are spread over fewer than ten atoms. The optical permittivity is from r²SCAN in VASP.", "check_against_measurements": {"summary": "This method failed its check, against internal photoemission from one group on 12 channels and photoemission from seven groups on silicon. Between channels, a change in the insulator's conduction edge over the channel's valence edge was 0.68 eV off (root mean square), where 0.5 was allowed and predicting no change gives 0.70. A change of insulator was 0.69 eV off for electrons, against 0.64, and 0.87 for holes, against 0.92. Without silica, both were about twice as far off as predicting no change. Against internal photoemission, the conduction edges of insulators other than silica lay 0.5 eV too low on silicon, on average, and 0.5 eV too high on germanium. Barriers for holes were 0.7 eV too high on average, and Al₂O₃'s and HfO₂'s on silicon 0.9 to 2.3 eV too high. Nine of the alloy channels weren't compared, SiGe among them. The channel's gap, which the barrier for electrons subtracts, is unchecked, as are the density, the permittivity and the bonds.", "properties": {}}, "caveats": ["By our own rule, a cell is partly crystallised if its cations' strongest Bragg peak is over half a perfect crystal's. Glassy ones have 0.15 to 0.4 of it, and some lie between.", "The hybrid's gaps of these glasses can miss those of real films by about 2 eV either way. Silica's is 9.9 eV against a measured 8.9 (Afanas'ev and Stesmans, 2000)."], "quench_ps": 13.8, "partly_crystallised": false, "density_g_cm3": 6.953, "optical_permittivity_zz": 3.917, "gap_ev": {"r2scan": 4.115, "hse06": 5.065, "dielectric_dependent_pbe0": 5.881, "dielectric_dependent_pbe0_with_vibrations": 5.68}, "cations": {"Ta": {"anions_around": 5.667, "median_bond_angstrom": 1.958}, "Y": {"anions_around": 7.5, "median_bond_angstrom": 2.351}}, "largest_force_left_ev_angstrom": 0.037, "structure_from_learned_potential": {"lattice_angstrom": [[11.317, 0.0, 0.0], [0.0, 11.317, 0.0], [0.0, 0.0, 11.317]], "sites_fractional": [["O", 0.5333, 0.1905, 0.3498], ["Ta", 0.4773, 0.5229, 0.1497], ["Ta", 0.734, 0.4365, 0.362], ["Ta", 0.1175, 0.6097, 0.5843], ["O", 0.7786, 0.8445, 0.3548], ["O", 0.7845, 0.5902, 0.3411], ["O", 0.6157, 0.7862, 0.5668], ["Ta", 0.9357, 0.7362, 0.8077], ["Ta", 0.8135, 0.9491, 0.0075], ["O", 0.9984, 0.8994, 0.3208], ["O", 0.5338, 0.5674, 0.9786], ["O", 0.1888, 0.9458, 0.6111], ["Ta", 0.5304, 0.2346, 0.1842], ["Y", 0.2484, 0.8405, 0.8207], ["O", 0.1944, 0.7556, 0.9974], ["O", 0.5702, 0.6635, 0.1743], ["O", 0.0689, 0.674, 0.1735], ["O", 0.6003, 0.6282, 0.7165], ["Ta", 0.5372, 0.9726, 0.8637], ["O", 0.3654, 0.3248, 0.4818], ["Y", 0.5858, 0.7899, 0.3627], ["Ta", 0.842, 0.4812, 0.9243], ["O", 0.8443, 0.3597, 0.264], ["O", 0.4125, 0.8579, 0.4824], ["O", 0.1353, 0.45, 0.1108], ["O", 0.3213, 0.0549, 0.4035], ["O", 0.2567, 0.2431, 0.0288], ["O", 0.4562, 0.1097, 0.1098], ["O", 0.2059, 0.0403, 0.8583], ["Ta", 0.6598, 0.6882, 0.0111], ["O", 0.861, 0.1104, 0.0263], ["O", 0.3846, 0.6796, 0.8098], ["Y", 0.4029, 0.2577, 0.6962], ["O", 0.0575, 0.8374, 0.8123], ["O", 0.0935, 0.1443, 0.441], ["O", 0.593, 0.7951, 0.8841], ["O", 0.8408, 0.7703, 0.6677], ["Ta", 0.3579, 0.9822, 0.5695], ["O", 0.4615, 0.4971, 0.5897], ["O", 0.2464, 0.017, 0.1055], ["O", 0.7328, 0.2831, 0.449], ["O", 0.6838, 0.215, 0.1474], ["Ta", 0.1332, 0.6043, 0.0308], ["O", 0.336, 0.5703, 0.0642], ["O", 0.0352, 0.2223, 0.1553], ["O", 0.4815, 0.0992, 0.5822], ["Ta", 0.0824, 0.0731, 0.5884], ["O", 0.3944, 0.9294, 0.9483], ["O", 0.8547, 0.1018, 0.2732], ["Ta", 0.616, 0.4622, 0.6732], ["O", 0.8348, 0.8841, 0.8605], ["O", 0.2747, 0.8664, 0.2673], ["Y", 0.9286, 0.7099, 0.3099], ["O", 0.7234, 0.8212, 0.0869], ["O", 0.9806, 0.4045, 0.8488], ["O", 0.2387, 0.2993, 0.7964], ["O", 0.6388, 0.9499, 0.7306], ["O", 0.9819, 0.6142, 0.9462], ["O", 0.5901, 0.4275, 0.2783], ["Ta", 0.3618, 0.9984, 0.2443], ["O", 0.9423, 0.9991, 0.5412], ["O", 0.1636, 0.338, 0.337], ["O", 0.7316, 0.4394, 0.8059], ["O", 0.2553, 0.1564, 0.5915], ["O", 0.7017, 0.483, 0.5368], ["Ta", 0.0925, 0.3395, 0.7476], ["Ta", 0.8674, 0.9812, 0.3853], ["Ta", 0.6841, 0.7853, 0.7179], ["O", 0.2104, 0.5282, 0.8852], ["O", 0.4579, 0.4242, 0.8], ["Ta", 0.1761, 0.3017, 0.1659], ["O", 0.4769, 0.6334, 0.4118], ["O", 0.4053, 0.9029, 0.7116], ["Ta", 0.3117, 0.0927, 0.9643], ["O", 0.4867, 0.364, 0.0859], ["Ta", 0.3861, 0.4955, 0.4311], ["O", 0.5906, 0.2909, 0.6338], ["Ta", 0.3792, 0.5416, 0.8894], ["O", 0.116, 0.4341, 0.616], ["O", 0.6475, 0.0157, 0.9723], ["Ta", 0.6199, 0.1734, 0.4935], ["O", 0.2283, 0.7125, 0.6479], ["O", 0.0299, 0.1926, 0.6955], ["O", 0.3082, 0.2025, 0.2522], ["O", 0.5084, 0.9325, 0.2629], ["O", 0.0054, 0.6184, 0.7102], ["O", 0.4469, 0.1262, 0.8479], ["Y", 0.1222, 0.8684, 0.149], ["O", 0.946, 0.8904, 0.0809], ["O", 0.7643, 0.5628, 0.057], ["O", 0.8471, 0.352, 0.0258], ["Ta", 0.2508, 0.2193, 0.4165], ["Y", 0.4346, 0.7039, 0.6119], ["Ta", 0.8605, 0.2279, 0.1476], ["O", 0.7755, 0.6638, 0.8677], ["O", 0.0267, 0.669, 0.466], ["O", 0.2476, 0.5612, 0.4726], ["O", 0.3646, 0.47, 0.265], ["O", 0.7139, 0.0434, 0.4742]]}, "structure_after_r2scan": {"lattice_angstrom": [[11.287, 0.406, -0.111], [0.406, 11.24, 0.149], [-0.111, 0.149, 11.276]], "sites_fractional": [["O", 0.532, 0.1706, 0.3446], ["Ta", 0.4635, 0.5259, 0.1484], ["Ta", 0.7232, 0.449, 0.36], ["Ta", 0.125, 0.6128, 0.581], ["O", 0.7907, 0.8573, 0.3687], ["O", 0.7606, 0.6106, 0.3346], ["O", 0.6128, 0.7755, 0.5626], ["Ta", 0.9419, 0.7342, 0.8048], ["Ta", 0.8041, 0.9325, 0.032], ["O", 0.0146, 0.9012, 0.3394], ["O", 0.53, 0.5564, 0.9797], ["O", 0.1991, 0.9681, 0.6211], ["Ta", 0.5109, 0.2205, 0.1822], ["Y", 0.241, 0.8502, 0.8085], ["O", 0.1759, 0.7728, 0.9876], ["O", 0.5578, 0.6595, 0.1661], ["O", 0.0891, 0.6798, 0.1815], ["O", 0.5923, 0.6151, 0.7147], ["Ta", 0.5313, 0.9629, 0.8641], ["O", 0.3759, 0.3273, 0.4663], ["Y", 0.6099, 0.7733, 0.3591], ["Ta", 0.8464, 0.4741, 0.9208], ["O", 0.8286, 0.3722, 0.2581], ["O", 0.4041, 0.8585, 0.4771], ["O", 0.1164, 0.4552, 0.0991], ["O", 0.3134, 0.0572, 0.3894], ["O", 0.2347, 0.244, 0.0268], ["O", 0.4493, 0.0997, 0.1007], ["O", 0.1852, 0.0431, 0.8574], ["Ta", 0.6543, 0.6765, 0.0148], ["O", 0.8562, 0.0891, 0.0532], ["O", 0.3712, 0.6699, 0.7989], ["Y", 0.4119, 0.2621, 0.6835], ["O", 0.0512, 0.8382, 0.7817], ["O", 0.0965, 0.1698, 0.4447], ["O", 0.5843, 0.7813, 0.8849], ["O", 0.8338, 0.7721, 0.6714], ["Ta", 0.3621, 0.9866, 0.566], ["O", 0.4733, 0.4822, 0.5832], ["O", 0.2426, 0.0244, 0.1021], ["O", 0.7126, 0.2883, 0.4316], ["O", 0.6718, 0.2153, 0.1525], ["Ta", 0.1372, 0.6185, 0.0398], ["O", 0.3213, 0.5783, 0.0465], ["O", 0.0228, 0.2262, 0.1611], ["O", 0.4864, 0.0965, 0.5757], ["Ta", 0.091, 0.1082, 0.5987], ["O", 0.3843, 0.9309, 0.9412], ["O", 0.8603, 0.1127, 0.2948], ["Ta", 0.6273, 0.4514, 0.6696], ["O", 0.8522, 0.8706, 0.8933], ["O", 0.2809, 0.8526, 0.2537], ["Y", 0.9233, 0.7215, 0.2992], ["O", 0.7111, 0.8024, 0.0988], ["O", 0.9933, 0.4061, 0.865], ["O", 0.2613, 0.262, 0.8118], ["O", 0.6392, 0.9356, 0.737], ["O", 0.9885, 0.6242, 0.9478], ["O", 0.5677, 0.4429, 0.2902], ["Ta", 0.3613, 0.9849, 0.2373], ["O", 0.9577, 0.0264, 0.5565], ["O", 0.1571, 0.3519, 0.3307], ["O", 0.7425, 0.4264, 0.8021], ["O", 0.2674, 0.1683, 0.5833], ["O", 0.7187, 0.4793, 0.5388], ["Ta", 0.131, 0.3677, 0.7758], ["Ta", 0.8843, 0.9872, 0.4047], ["Ta", 0.6763, 0.7682, 0.7162], ["O", 0.2174, 0.4948, 0.8696], ["O", 0.4688, 0.413, 0.7976], ["Ta", 0.1594, 0.3062, 0.1622], ["O", 0.4893, 0.6331, 0.4132], ["O", 0.4117, 0.8966, 0.7078], ["Ta", 0.2989, 0.1034, 0.9464], ["O", 0.4674, 0.3645, 0.0938], ["Ta", 0.3994, 0.4989, 0.421], ["O", 0.6051, 0.2787, 0.6355], ["Ta", 0.3832, 0.5309, 0.8812], ["O", 0.168, 0.44, 0.6312], ["O", 0.6416, 0.9993, 0.9776], ["Ta", 0.6222, 0.1712, 0.493], ["O", 0.2177, 0.7284, 0.637], ["O", 0.0525, 0.2368, 0.6987], ["O", 0.316, 0.2261, 0.2433], ["O", 0.5126, 0.9175, 0.2565], ["O", 0.0159, 0.609, 0.71], ["O", 0.4445, 0.1195, 0.839], ["Y", 0.1174, 0.8831, 0.1503], ["O", 0.9236, 0.8587, 0.1327], ["O", 0.7739, 0.556, 0.0579], ["O", 0.8366, 0.338, 0.0196], ["Ta", 0.2548, 0.2297, 0.4088], ["Y", 0.4251, 0.6993, 0.5993], ["Ta", 0.846, 0.226, 0.1535], ["O", 0.7737, 0.6514, 0.8591], ["O", 0.0232, 0.655, 0.4572], ["O", 0.2684, 0.5769, 0.4791], ["O", 0.3424, 0.5064, 0.2585], ["O", 0.73, 0.0457, 0.4955]]}, "run_times": ["r²SCAN and HSE06 on the channel's crystal in our DFT code (8 atoms): 26 s on 16 vCPUs (Intel Xeon).", "melt, quench and vibrations of the glass with PET-MAD, 6 runs (99 atoms): 1,159 to 2,492 s each on 4 vCPUs (AMD EPYC, Intel Xeon).", "r²SCAN relaxation of the glass in our DFT code, 6 runs (99 atoms): 208 to 518 s each on 16 vCPUs (AMD EPYC, Intel Xeon).", "levels of the glass in our DFT code, once with HSE06 and twice with dielectric-dependent PBE0, 6 runs (99 atoms): 199 to 825 s each on 16 vCPUs (AMD EPYC, Intel Xeon).", "melt and quench of the insulator on the channel with PET-MAD, 10 runs (216 atoms): 879 to 1,238 s each on 16 vCPUs (AMD EPYC).", "r²SCAN relaxation of the stack in our DFT code, 10 runs (216 atoms): 100 to 479 s each on 16 vCPUs (Intel Xeon)."]}